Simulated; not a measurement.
{"property": "capture of carriers at a defect's level", "host": "diamond", "formula": "C", "space_group": "Fd-3m", "defect": "Au on a site of C", "symbol": "Au_C", "level": "(+1/0)", "series": ["Capture at the levels of Au_C in diamond", "Capture at the (+1/0) level of Au_C in diamond, alone and with a neighbouring defect", "Capture at the (+1/0) level of defects on a site of C in diamond", "Capture at the (+1/0) level of Au on a group-IV site, in several hosts"], "method": "Every value is calculated by DFT, and not measured, in our plane-wave PAW DFT code. Each is under its method's name: the screened hybrid HSE06; DD-r²SCAN, which is r²SCAN with a share of 1/ε∞ = 0.173 of unscreened exact exchange; the middle-range hybrid HISS; or plain r²SCAN, whose gap is too narrow. The cell has 216 sites, on r²SCAN's lattice, with a shifted 2×2×2 k-mesh and smooth cutoffs centred on 390 eV (HSE06 and HISS) and 420 eV (DD-r²SCAN and r²SCAN). Each charge's start came from a search of many sites, shapes and spins in r²SCAN and HSE06. HSE06 relaxed those starts. To find two states that a downhill path joins, one charge's structure is then given the other charge and relaxed. Each method relaxed both states at those spins, and followed each along the line through the minima, with closed shells kept unpolarised. Lower electronic states were searched for at both minima's structures, and not at the other points. The points take a looser SCF tolerance than the default, which moved a test's energy by under 0.2 meV. Where the carrier leaves its orbital on the defect, the difference of the two curves is extended as a straight line. Levels have Kumagai and Oba's correction (Phys. Rev. B 89, 195205), and count from that method's own band edges. Cross-sections follow Alkauskas, Yan and Van de Walle (Phys. Rev. B 90, 075202), on each method's anharmonic curves. All take HSE06's electron–phonon coupling with the bands within 26 meV of the edge, uncorrected for the cell's charge, and a point charge's Sommerfeld factor at HSE06's harmonic mean mass. That analysis is by our own code. There is no spin–orbit coupling, dispersion term, vibrational entropy or narrowing of the gap by vibrations.", "lab_check": {"result": "This kind missed most of the marks that were set before it was compared with measurements. Only its levels passed. The figures are HSE06's, mostly for Si, Ge and GaN, and no gate oxide or silicon nitride was checked.", "levels": "Passed in HSE06 and DD-r²SCAN, and missed in the other two. 55 of 57 were found, and missed by 0.13 eV on average (10% of the gap), and by up to 0.67. DD-r²SCAN's missed by 0.13, HISS's by 0.18 and r²SCAN's by 0.28. Differences within a host missed by 0.14 eV, which is 90% of their mean size, though those over 0.2 eV had the right sign in 93% of pairs. The only three in oxides (Ga₂O₃ and ZnO) were all about 0.4 eV too shallow (34 to 71% of their depth). HSE06's gaps of GaN and AlN are 8% too narrow, and the other hybrids' 5 to 16% too wide. Oxides' gaps may be further off.", "relaxation_energies": "Missed. 20 were too large by 0.17 eV on average (53% of the measured mean), as an offset and not a factor, and the other hybrids' were larger still. In GaN about 0.07 eV of that comes from how the measured ones are defined. Changes within a host were good to 28%, and those over 0.1 eV had the right sign in 96% of pairs. Ten phonon energies were 37% too low, largely as they leave out the ions beyond the cell.", "light": "Missed. All 16 energies were too low, by 0.45 eV on average (17%; DD-r²SCAN's missed by 12% and HISS's by 11%) and by up to 1.3 in ZnO, though changes over 0.2 eV within a host all had the right sign. Ten widths in GaN were within 11% on average, but their order was unreliable.", "cross_sections": "Missed badly. 30 of 44 got a value. The 16 that release under three times their relaxation energy were off by a median factor of 10, and by up to 10⁵. The other 14 were off by a median factor of about 6,000, and by up to 10¹⁰ or more, nearly all too low, as were all 7 at attractive centres.", "barriers": "Missed. The cross-sections' own had a value for only 11, which missed by 0.02 eV on average, or as much as their size. Of the 16 classical barriers on the curves, 8 were under 0.1 eV, and the rest were 0.12 to 2.3 eV. So a high barrier or a small cross-section here doesn't show that the real capture is slow."}, "known_error": "A random sample, of 69 levels of 25 defects, was repeated in HSE06 in a cell about twice as large, at one k-point. In gaps over 2 eV the levels moved by 0.3% of the gap on average, the relaxation energies by 1.5% of their mean and the barriers by 5% of theirs. In narrower gaps those were 1.3%, 7% and 27%, the last mostly in a few cases. Cross-sections typically moved under twofold, but at worst by over 10⁵ (in Ge). By the later, fuller set of those repeats, about one in nine distances between the minima, and one in seven Huang–Rhys factors, moved by 10% or more. Searching 26 crossings in all coordinates changed their barriers by about 20% of their mean, and lowered 5 by over 0.1 eV. In a small cell, VASP's HSE06 repeated 172 sums of the two relaxation energies to 0.3% of their mean in the wider gaps, and to 0.5% in the narrower. In one more it ended in another electronic state, and was 55% higher. A barrier that rests on an extended curve is rough. Searching 47 defects again, with three times the random moves, found a state that was over 0.1 eV lower at 5 of their 154 stable charges (3%), all in oxides.", "definitions": "Q is the mass-weighted distance along the straight line from the higher charge's minimum (x = 0) to the lower's (x = 1). A charge's relaxation energy is its energy at the other's structure above its own minimum. Its phonon energy is from the cell's curvature along Q about that minimum, and its Huang–Rhys factor counts the phonons in its relaxation. A barrier on the curves is the least classical energy at which the two states meet, with the carrier at its band's edge. Tunnelling or a crossing off the line can make a real activation energy far lower, and a repulsive centre's field adds to it. Marcus's is (released − λ)²/4λ, for the mean relaxation energy λ, where the two are within twofold. A capture is inverted if it releases more than the final charge's relaxation energy. Light's energies are vertical ones, between the level and that band's edge. They're given where they lie in the gap and both charges keep the carrier on the defect, and don't show that it glows. A width is at half height, for a Gaussian. It takes one vibration along the line for all those in the cell, and so is narrower than they would give wherever soft and stiff ones both take part. A cross-section is for direct capture by many phonons alone, into one final structure, and is the coefficient over √(3kT/m), with the density-of-states mass. It leaves out capture through excited or hydrogen-like states, other vibrations, Auger capture and light, so a real one can be far larger. The carrier is taken to be in its band, though many oxides trap holes by themselves. A host's atom between the sites, with an empty site beside it, has sometimes just swung aside by about 1 Å, with its bonds whole. A small v is a vacancy.", "notes_with_values_in_HSE06_unless_they_name_another_method": ["Some of these results are doubtful; see the notes after them."], "band_gap_eV": {"HSE06": 5.29, "DD-r²SCAN": 5.59, "HISS": 6.02, "r²SCAN": 4.36}, "level_above_valence_band_eV": {"HSE06": 1.69, "DD-r²SCAN": 1.78, "HISS": 1.92, "r²SCAN": 1.3}, "distance_between_the_minima_u½Å": {"HSE06": 1.12, "DD-r²SCAN": 1.09, "HISS": 1.16, "r²SCAN": 1.04}, "longest_move_of_an_atom_Å": {"HSE06": 0.08, "DD-r²SCAN": 0.08, "HISS": 0.08, "r²SCAN": 0.08}, "states": [{"charge": 1, "net_spin_μB": 2, "structure_in_HSE06": "One Au lies on a 4-fold site of C, with 7 C at 1.89 to 2.52 Å.", "relaxation_energy_eV": {"HSE06": 0.17, "DD-r²SCAN": 0.18, "HISS": 0.19, "r²SCAN": 0.15}, "phonon_energy_meV": {"HSE06": 34, "DD-r²SCAN": 35, "HISS": 35, "r²SCAN": 35}, "Huang_Rhys_factor": {"HSE06": 5.1, "DD-r²SCAN": 5.0, "HISS": 5.5, "r²SCAN": 4.2}}, {"charge": 0, "net_spin_μB": 3, "structure_in_HSE06": "One Au lies on a 4-fold site of C, with 4 C at 1.90 Å.", "relaxation_energy_eV": {"HSE06": 0.16, "DD-r²SCAN": 0.17, "HISS": 0.18, "r²SCAN": 0.15}, "phonon_energy_meV": {"HSE06": 33, "DD-r²SCAN": 34, "HISS": 33, "r²SCAN": 34}, "Huang_Rhys_factor": {"HSE06": 4.9, "DD-r²SCAN": 4.9, "HISS": 5.4, "r²SCAN": 4.4}}], "electron_capture": {"reaction": "Au_C(+1) + e⁻ → Au_C(0)", "centre": "attractive", "energy_released_eV": {"HSE06": 3.61, "DD-r²SCAN": 3.8, "HISS": 4.1, "r²SCAN": 3.06}, "barrier_on_the_curves_eV": {"HSE06": "over 2.5", "DD-r²SCAN": "over 2.5", "HISS": "over 2.5", "r²SCAN": "over 2.5"}, "Marcus's_barrier_eV": {"HSE06": "over 2.5", "DD-r²SCAN": "over 2.5", "HISS": "over 2.5", "r²SCAN": "over 2.5"}, "emitted_light_eV": {"HSE06": 3.44, "DD-r²SCAN": 3.64, "HISS": 3.91, "r²SCAN": 2.91}, "its_width_at_0_K_eV": {"HSE06": 0.17, "DD-r²SCAN": 0.17, "HISS": 0.18, "r²SCAN": 0.16}, "absorbed_light_that_frees_the_carrier_eV": {"HSE06": 3.78, "DD-r²SCAN": 3.98, "HISS": 4.29, "r²SCAN": 3.21}, "doubts_on_the_cross_section": "In HSE06 the capture releases over three times its relaxation energy, where one vibration gives far too little, and other routes usually take over. An attractive centre often captures much faster through its hydrogen-like states.", "direct_multiphonon_cross_section_at_300_K_cm²": {"HSE06": "under 1e-24", "DD-r²SCAN": "under 1e-24", "HISS": "under 1e-24", "r²SCAN": "under 1e-24"}, "in_HSE06": {"coupling_eV_per_u½Å": 0.043, "coupling_taken_at": "Au_C(+1)", "Sommerfeld_factor_at_300_K": 17.0}}, "hole_capture": {"reaction": "Au_C(0) + h⁺ → Au_C(+1)", "centre": "neutral", "energy_released_eV": {"HSE06": 1.69, "DD-r²SCAN": 1.78, "HISS": 1.92, "r²SCAN": 1.3}, "barrier_rests_on_an_extended_curve_in": "HSE06, DD-r²SCAN, HISS and r²SCAN", "barrier_on_the_curves_eV": {"HSE06": "over 2.5", "DD-r²SCAN": "over 2.5", "HISS": "over 2.5", "r²SCAN": "2.1 to over 2.5, by where the extension begins"}, "Marcus's_barrier_eV": {"HSE06": "over 2.5", "DD-r²SCAN": "over 2.5", "HISS": "over 2.5", "r²SCAN": 2.21}, "emitted_light_eV": {"HSE06": 1.51, "DD-r²SCAN": 1.61, "HISS": 1.73, "r²SCAN": 1.15}, "its_width_at_0_K_eV": {"HSE06": 0.18, "DD-r²SCAN": 0.19, "HISS": 0.19}, "absorbed_light_that_frees_the_carrier_eV": {"HSE06": 1.85, "DD-r²SCAN": 1.95, "HISS": 2.11, "r²SCAN": 1.45}, "doubts_on_the_cross_section": "In HSE06 the capture releases over three times its relaxation energy, where one vibration gives far too little, and other routes usually take over.", "direct_multiphonon_cross_section_at_300_K_cm²": {"HSE06": "under 1e-24", "DD-r²SCAN": "under 1e-24", "HISS": "under 1e-24"}, "in_HSE06": {"coupling_eV_per_u½Å": 0.019, "coupling_taken_at": "Au_C(+1)", "Sommerfeld_factor_at_300_K": 1.0}}, "agreement_between_methods": {"the_level_lies": {"in the gap's lower half": "HSE06, DD-r²SCAN, HISS and r²SCAN"}, "the_lower_barrier_on_the_curves_is": {"neither, within 0.05 eV or both too high": "HSE06, DD-r²SCAN and HISS"}, "the_electron's_capture_is": {"inverted": "HSE06, DD-r²SCAN, HISS and r²SCAN"}, "the_hole's_capture_is": {"inverted": "HSE06, DD-r²SCAN, HISS and r²SCAN"}, "range_of_λ_among_the_hybrids_as_percent_of_its_mean": 10}, "atoms_in_HSE06": {"orbital_that_takes_the_carrier": "By Löwdin's projections at x = 0.5 and one k-point, which can make like atoms differ, it has 39% on C1 (mostly p) and 20% on Au1 (mostly d), and 3% on the half of the atoms that is furthest from the defect.", "bonds_and_near_distances_that_change_most_Å_from_+1_to_0": ["C5–Au1 2.519 → 2.589", "C7–Au1 2.519 → 2.589", "C6–Au1 2.519 → 2.589", "C5–C2 1.516 → 1.494", "C7–C3 1.516 → 1.494", "C6–C4 1.516 → 1.494"], "columns": "atom | place at x = 0, in Å from the defect's middle | move to x = 1, in Å | moments at x = 0 and 1, in μB", "nearest_atoms": ["Au1 | 0.00 0.00 0.00 | 0.04 -0.04 -0.04 | 0.46 0.76", "C1 | 1.09 -1.09 -1.09 | 0.05 -0.05 -0.05 | 0.00 0.28", "C2 | -1.05 -1.18 1.05 | -0.01 0.04 0.01 | 0.25 0.28", "C3 | 1.18 1.05 1.05 | -0.04 0.01 0.01 | 0.25 0.28", "C4 | -1.05 1.05 -1.18 | -0.01 0.01 0.04 | 0.25 0.28", "C5 | -1.78 -0.07 1.78 | -0.01 0.01 0.01 | 0.02 0.03", "C6 | -1.78 1.78 -0.07 | -0.01 0.01 0.01 | 0.02 0.03", "C7 | 0.07 1.78 1.78 | -0.01 0.01 0.01 | 0.02 0.03"]}, "curves_in_HSE06": {"columns": "x | Q in u½Å | the cell's energy in eV above its own minimum, of Au_C(+1) | of Au_C(0). Brackets mark a point that the curve leaves out, as one charge's electrons are changing their state there or before it, and a dash one that wasn't obtained.", "points": ["-3.75 | -4.19 | 2.601 | 3.671", "-2.76 | -3.09 | 1.403 | 2.308", "-1.82 | -2.04 | 0.605 | 1.302", "-0.89 | -1.00 | 0.143 | 0.586", "0.00 | 0.00 | 0.000 | 0.164", "0.25 | 0.28 | 0.011 | 0.092", "0.50 | 0.56 | 0.044 | 0.041", "0.75 | 0.84 | 0.098 | 0.010", "1.00 | 1.12 | 0.174 | 0.000", "1.92 | 2.15 | (0.232) | 0.141", "2.90 | 3.24 | – | 0.603", "3.88 | 4.34 | – | 1.405", "4.90 | 5.48 | – | 2.606"]}, "host_crystal": {"primitive_cell_Å": ["0.0000 1.7799 -1.7799", "-1.7799 -1.7799 0.0000", "0.0000 1.7799 1.7799"], "supercell_matrix": [[-3, 0, 3], [-3, 0, -3], [-3, -6, -3]], "nearest_image_Å": 10.7, "means_over_directions_in_r²SCAN": {"optical_permittivity": 5.78, "static_permittivity": 5.78}, "masses_of_one_band_and_valley_in_HSE06": {"electron": {"density_of_states": 0.48, "harmonic_mean": 0.37}, "hole": {"density_of_states": 0.61, "harmonic_mean": 0.33}}}, "notes_on_the_results": {"notes_with_values_in_HSE06_unless_they_name_another_method": ["In the search for starts Au_C(+1) had another spin within 0.1 eV, so its spin is undecided.", "In r²SCAN the range of the hole's barrier includes an extension from a point at which two orbitals seem to mix, which tends to be too high.", "In r²SCAN the curves leave out one or more points at or between the minima, from where the energy or slope breaks from their trend, so barriers beyond that are less sure."]}, "run_times": ["HSE06 relaxation and search for lower electronic states in our DFT code, 3 runs (216 atoms): 23 to 31 s each on one H100.", "HSE06 in our DFT code: both charges' relaxations, the points of both curves, and the searches for lower electronic states (216 atoms): 276 s on one H100.", "HSE06 relaxation of the perfect supercell, and band edges in the primitive cell, in our DFT code (216 atoms): 9 s on one H200.", "HSE06 electron–phonon couplings with the band edges in our DFT code (216 atoms): 135 s on one H100.", "DD-r²SCAN in our DFT code: both charges' relaxations, the points of both curves, and the searches for lower electronic states (216 atoms): 266 s on one H100.", "DD-r²SCAN relaxation of the perfect supercell, and band edges in the primitive cell, in our DFT code (216 atoms): 13 s on one H100.", "HISS in our DFT code: both charges' relaxations, the points of both curves, and the searches for lower electronic states (216 atoms): 222 s on one H100.", "HISS relaxation of the perfect supercell, and band edges in the primitive cell, in our DFT code (216 atoms): 27 s on one H200.", "r²SCAN in our DFT code: both charges' relaxations, the points of both curves, and the searches for lower electronic states (216 atoms): 1,993 s on 32 vCPUs (AMD EPYC 9755).", "r²SCAN relaxation of the perfect supercell, and band edges in the primitive cell, in our DFT code (216 atoms): 27 s on 32 vCPUs (AMD EPYC 9755)."]}